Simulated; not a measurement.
{"film": "amorphous In–Zn oxide (In:Zn = 1:1)", "defect": "one added H", "series": "Added H atoms in amorphous In–Zn oxide (In:Zn = 1:1), from site to site", "method": "Plane-wave PAW DFT in our DFT code, at the one k-point (¼, ¼, ¼) and at the film's own fixed lattice. r²SCAN found the structures, with the middle of a smooth cutoff at 330 eV in the searches and then at 540 eV. HSE06, DD-PBE0 and HISS are single points at those structures, at 510 eV. DD-PBE0 has 1/ε∞ = 0.248 of exact exchange, by the film's calculated ε∞, and HISS is a double range-separated hybrid. An even number of electrons was relaxed without spin, and then tested for a lower magnetic state in r²SCAN, but in the hybrids only at saddles with a narrow gap. \"HSE06, relaxed\" is no single point, but has each structure converged again in HSE06. At each charge DFT relaxed starting structures about the site, and for a full shell that stayed there a learned potential proposed more. The lowest form at the site was taken, which needn't be the lowest in the cell. Where hops were searched, it then settled, step by step, into any lower minimum that it reaches with its electrons kept, either over less than 0.2 eV or, if that minimum is no hop away, by a way no higher than its lowest hop. Values are for the settled form unless they say otherwise. H was searched throughout one sphere, of radius 3.5 Å about an O, so its forms lie at different places. At +1 it's a hydroxyl. At −1 it was searched as H⁻ on metal, and separately as a hydroxyl beside two electrons that metals trap within 4.2 Å of the H, and a level takes the lower of those in each method unless it says otherwise. That second search mostly began by drawing two metals together as the O between them made way. It had no learned potential, hops or settling, so how fast its form arises is unknown, and charge 0 wasn't started from it. A formation energy has the Fermi level at the conduction edge, counts O from ½O₂ and H from ½H₂ at rest, and has Kumagai and Oba's correction for a charge's images. A level (q/q′) is the Fermi level at which those charges tie. Levels are counted from the same method's conduction edge in the perfect cell, with its atoms at rest, so a negative one is in the gap and a positive one in the band. That edge is at Γ, from a 2×2×2 mesh. Electrons that spread over more than a quarter of the atoms are the band's, and give no value. Atoms' shares and charges, lengths and harmonic wavenumbers are r²SCAN's. A free energy adds the ideal gas and three modes for each atom that comes or goes, and no other change in the film's vibrations or edges. To see whether the glass itself had relaxed, each full shell's form was undone, with any missing O put back in the best of up to 25 holes. A form one hop away wasn't, and may include such a gain. It's the end of one of the lowest few hops, and others may end lower. In, Ga and Zn count as bonded to O within 2.65, 2.35 and 2.5 Å, and to H within 2.45, 2.2 and 2.25. A bond to O is broken or made if it passes that by 0.15 Å on both sides. Coordinates are in Å from the O, the vacant site, the H or the middle of two H.", "film's_making": "The film is modelled by 7 cubic, periodic and stoichiometric cells of 162 atoms, with no surface and no hydrogen of their own. A learned potential cooled each from a melt, at 10 K/ps from 1,900 to 700 K, at no pressure. 5 more of this film's cells were dropped for beginning to crystallise. r²SCAN relaxed the cells to zero pressure, though a cube keeps a shear stress of about 1 GPa, and aged them: it put a vacancy (neutral, and +2) or a proton at each O, or a hydride beside each metal atom, relaxed, undid that and relaxed again, and kept any form that was over 0.04 eV lower with no O–O or metal–metal bond. A wider search can still find lower ones. A sputtered or ALD film isn't made so, and its structure may differ.", "known_errors": "At 34 sites r²SCAN's search was repeated with twice the effort and another seed. Of their 60 forms, 49 kept their energy within 0.05 eV. Seven came out lower, by up to 0.4 eV (about 30% of r²SCAN's gap), and four higher, by up to 0.75. Forms in five compositions were relaxed again in cells eight times as large, in r²SCAN at the lower cutoff and with no new search. Some bare vacancies then gave their electrons to the band, and fell by 0.4 to 1.5 eV (30% of r²SCAN's gap or more), so the small cell can hold forms that a film wouldn't. They were all three neutral ones whose filled level lay within 0.3 eV of the conduction edge, three of 13 from there to 0.7, and seven of nine at +1 within 0.6, but none of 13 deeper forms. With electrons kept at the defect, 39 levels moved by 0.05 eV (root mean square; 4% of that gap), and 81 formation energies by 0.06, but 20 others, in which more than five atoms move over 0.5 Å, by 0.18 (15%). At the same structures, 16 r²SCAN levels differed in VASP by 0.04 eV, and 40 formation energies by 0.07 (root mean squares; 3 and 5% of the gap). From each method's conduction edge, 29 levels lay on average 0.57 eV higher in r²SCAN than in the RPA with G₀W₀'s edge, and 0.40 higher in HSE06 (19 and 14% of G₀W₀'s gap). DD-PBE0's and HISS's differed from the RPA's by 2 and 5% of it (root mean squares), though their gaps are 17% wider. Those tests were made before the hydroxyl was searched at −1. With about twice the starts its energy stayed within 0.05 eV at 17 of 24 sites, fell at six, by up to 0.3 eV (about 25% of r²SCAN's gap), and rose at one, by 0.4. A site then also starts from the whole cell's other minima, which lowered about one in eight, by a median of 0.3 eV and up to 1.2. Others may be missed by as much. In cells eight times as large, 20 forms with two electrons trapped beside one H were relaxed again too. Five of the nine whose filled level lay over r²SCAN's conduction edge or within 0.3 eV of it gave them to the band, but none of 11 deeper ones. With their electrons kept, their levels moved by 0.05 eV (root mean square; 3% of r²SCAN's gap). With the hydroxyl, 13 r²SCAN levels differed in VASP by 0.02 eV (2% of the gap), and 11 lay on average 0.57 eV over the RPA's, HSE06's 0.36 over, DD-PBE0's 0.04 under and HISS's 0.06 over (19, 12, 1 and 2% of G₀W₀'s gap). The correction for images puts its whole charge at the H, which by a model of two point charges lowers its level by about 0.02 eV.", "lab_check": "We found no measured thermodynamic level or formation energy of this defect in an amorphous film, so those and their trends with composition are unchecked. r²SCAN and HSE06 make H a shallow donor in crystalline ZnO, In₂O₃ and β-Ga₂O₃, as H or muonium is observed to be, while DD-PBE0 and HISS put its (+1/−1) level 0.3 eV under β-Ga₂O₃'s conduction edge. In dense amorphous InGaZnO₄ each method makes the lowest H⁺ stabler than the lowest H⁻ up to the conduction edge, in all eight cells, and in HSE06 no neutral atom was stable at any of 58 sites, as measured carriers and muons imply. A hydroxyl beside two trapped electrons, which was searched after that check, is stabler than the cell's lowest H⁺ at the edge in one of them in DD-PBE0 and HISS, and in none in r²SCAN or HSE06. With no bar set, H⁻'s filled level there (at the 50 or so sites where it stood out from the valence band) was on average 27% shallower in HSE06 than a measured state that grows with H but may be OH's, and 3 to 6% deeper in HISS and DD-PBE0. Five of hydrogen's harmonic wavenumbers in crystalline ZnO and In₂O₃ were 5.3% from measured ones in r²SCAN (root mean square, with the stretches' anharmonicity taken out), which just misses our bar of 5%. HSE06's gap of amorphous InGaZnO₄ is 21% under measured ones, and DD-PBE0's and HISS's are 8 to 9% over.", "cell": {"atoms": "In36 Zn36 O90", "side_Å": 12.79, "film's_density_g/cm³": 6.32}, "site": "cell 5, site 97, an O that was chosen at random, apart from its cell's others", "cell's_gap_eV": {"r²SCAN": 0.99, "HSE06": 2.07, "DD-PBE0": 2.74, "HISS": 2.95, "HSE06, relaxed": 2.12}, "calculated_static_permittivity_in_the_correction": 14.6, "charges": [{"charge": "+1", "starting_structures": "58, of which 11 went to another place or bonding", "hydrogen_is": "a hydroxyl", "hydrogen": [{"nearest_O_Å": 0.99, "next_O_Å": 1.7, "between_those_O_Å": 2.67, "nearest_O's_metals": "Zn at 2.13 Å (4 O), In at 2.24 Å (6 O), In at 2.40 Å (5 O)", "Bader_charge_e": 0.59}], "from_the_chosen_site_Å": 1.29, "film's_change": {"furthest_move": "In by 0.57 Å", "move_over_0.5_Å": "1 In and 1 O", "bonds_broken": "2 Zn–O", "bonds_made": "1 In–O"}, "atoms_within_3.5_Å_xyz": "H 0.00 0.00 0.00; O 0.78 0.60 -0.08; O -1.31 -1.05 -0.26; Zn -0.10 1.06 -1.96; O -1.37 1.20 1.68; In -1.26 -1.07 1.97; In 2.32 -1.00 0.82; In 0.32 2.44 1.11; O 0.84 -2.14 1.70; In -2.80 0.70 -0.29; In -0.10 -2.30 -1.79; O 2.05 -1.87 -1.11; O 0.37 -0.55 -3.05; O -0.94 3.02 -0.50; O -2.07 0.94 -2.34", "H's_wavenumbers_cm⁻¹": [3200, 1128, 935], "formation_energy_eV": {"r²SCAN": -1.01, "HSE06": -0.82, "DD-PBE0": -0.53, "HISS": -0.44, "HSE06, relaxed": -0.77}, "of_which_the_images'_correction_in_r²SCAN_eV": 0.07}, {"charge": "0", "searched_without": "any start from the hydroxyl beside trapped electrons, which with one electron may be a form too, and the lowest", "starting_structures": "2, of which 2 gave electrons to the conduction band", "no_form": "r²SCAN found none here, and the hybrids weren't tried."}, {"charge": "−1", "searched_as": "H⁻ on metal", "starting_structures": "45, of which 7 went to another place or bonding and 13 gave electrons to the conduction band", "hydrogen_is": "H on metal", "hydrogen": [{"nearest_O_Å": 2.46, "its_metals": "In at 1.88 Å (4 O), In at 1.98 Å (5 O)", "Bader_charge_e": -0.44}], "from_the_chosen_site_Å": 2.38, "film's_change": {"furthest_move": "O by 0.41 Å"}, "atoms_within_3.5_Å_xyz": "H 0.00 0.00 0.00; In 1.19 -0.62 -1.32; In -1.71 -0.98 -0.05; O 0.52 -2.39 -0.29; O -2.10 1.35 -0.41; O 0.26 1.04 -2.34; O 1.12 2.20 0.86; In -0.30 2.48 -0.87; O -1.31 -1.25 1.97; O 2.91 0.54 -0.95; O -1.92 -1.08 -2.25; O 1.73 -0.91 2.51; In 0.59 -2.60 1.82; In 2.03 1.17 2.55", "H's_wavenumbers_cm⁻¹": [1332, 1029, 783], "highest_filled_Kohn–Sham_level_with_over_8%_on_H,_where_near_or_over_the_valence_edge_eV": {"r²SCAN": -0.78, "HSE06": -1.62, "DD-PBE0": -2.29, "HISS": -2.39, "HSE06, relaxed": -1.71}, "formation_energy_eV": {"r²SCAN": 1.49, "HSE06": 1.32, "DD-PBE0": 1.02, "HISS": 0.9, "HSE06, relaxed": 1.26}, "of_which_the_images'_correction_in_r²SCAN_eV": 0.11, "to_add_for_a_free_energy_eV": {"for its H, against 0.05 bar of H₂": {"100 °C": 0.31, "250 °C": 0.43}}}, {"charge": "−1", "searched_as": "a hydroxyl beside two trapped electrons", "starting_structures": "96, of which 78 gave electrons to the conduction band and 2 went to another place or bonding. The structure given was relaxed from a minimum of another search in this cell", "hydrogen_is": "a hydroxyl", "hydrogen": [{"nearest_O_Å": 1.004, "next_O_Å": 1.62, "between_those_O_Å": 2.62, "nearest_O's_metals": "Zn at 2.15 Å (5 O), In at 2.15 Å (5 O), Zn at 2.18 Å (5 O)", "Bader_charge_e": 0.59}], "trapped_electrons": {"of_the_highest_filled_level": "In with 3 O has 30% (and gains 0.92 e)"}, "from_the_chosen_site_Å": 2.54, "film's_change": {"furthest_move": "O by 1.60 Å", "move_over_0.5_Å": "5 O, 2 Zn and 3 In", "bonds_broken": "6 In–O and 6 Zn–O", "bonds_made": "5 In–O and 4 Zn–O"}, "atoms_within_3.5_Å_xyz": "H 0.00 0.00 0.00; O -0.21 0.24 -0.95; O 0.42 -0.55 1.47; In 2.14 0.55 0.84; In -1.90 -1.09 -1.06; Zn 1.14 -1.07 -2.05; Zn -1.45 1.99 -1.03; O 2.46 -0.97 -0.56; O -1.13 2.25 1.03; In -1.05 0.61 2.47; O 0.28 -2.79 -1.01; O -1.82 -2.32 0.69; In 0.25 -2.79 1.22; O -2.99 0.72 -1.16", "H's_wavenumbers_cm⁻¹": [2907, 1243, 1024], "trapped_electrons'_Kohn–Sham_level_eV": {"r²SCAN": -0.08, "HSE06": -0.55, "DD-PBE0": -1.18, "HISS": -0.98, "HSE06, relaxed": -0.64}, "formation_energy_eV": {"r²SCAN": 1.53, "HSE06": 1.31, "DD-PBE0": 1.03, "HISS": 1.21, "HSE06, relaxed": 1.28}, "of_which_the_images'_correction_in_r²SCAN_eV": 0.04, "relaxed_at_+1,_in_r²SCAN_at_the_lower_cutoff": {"over_the_form_given_at_+1_eV": 0.83, "film's_furthest_atom_from_its_first_place_Å": 1.03}}], "level_(+1/−1)_from_the_conduction_edge_eV": {"r²SCAN": 1.25, "HSE06": 1.07, "DD-PBE0": 0.77, "HISS": 0.67, "HSE06, relaxed": 1.02}, "that_level_with_each_form_at_−1_eV": {"searched as H⁻ on metal": {"r²SCAN": 1.25, "HSE06": 1.07, "DD-PBE0": 0.77, "HISS": 0.67, "HSE06, relaxed": 1.02}, "searched as a hydroxyl beside two trapped electrons": {"r²SCAN": 1.27, "HSE06": 1.07, "DD-PBE0": 0.78, "HISS": 0.83, "HSE06, relaxed": 1.03}}, "stable_charge_at_the_conduction_edge,_before_any_hop": {"r²SCAN": "+1", "HSE06": "+1", "DD-PBE0": "+1", "HISS": "+1", "HSE06, relaxed": "+1"}, "those_methods_agree_on_it": true, "repeats": [{"method": "r²SCAN in VASP 6.6.1, with its usual PAW potentials (In_d, Ga_d, Zn, O and H), at 600 eV and at the same k-point and structures. Where a filled level lies within 0.5 eV of the conduction edge, the lower of a singlet and a triplet is taken. A charged cell's PBEsol start warns of BRMIX, as it begins from neutral atoms. The gases, the alignment, the gap and the edge are VASP's own, the last two from a run at Γ alone.", "cell's_gap_eV": 0.96, "formation_energy_by_charge,_with_the_first_form_at_−1_eV": {"+1": -1.01, "−1": 1.51}, "level_(+1/−1)_with_the_first_form_at_−1,_from_the_conduction_edge_eV": 1.26}], "notes": ["In the second form at −1, in r²SCAN, the highest filled level lies over the conduction edge or within 0.3 eV of it, so in a larger cell the band may take its electrons.", "In the second form at −1, the film doesn't go back once the defect is undone, but in r²SCAN stays 0.12 eV over where it began."], "note_on_the_runs": "A run of rough relaxations has up to four, with the time of all and the steps of the longest.", "run_times": ["rough r²SCAN relaxations of a search, in our DFT code, 32 runs (162 to 163 atoms): 44 to 471 s each on 8 vCPUs (AMD EPYC, Intel Xeon).", "relaxations with a learned potential, and not DFT, 2 runs (163 atoms): 7 to 10 s each on one shared H100.", "r²SCAN relaxation and single point, in our DFT code, 4 runs (162 to 163 atoms): 175 to 360 s each on 8 vCPUs (AMD EPYC, Intel Xeon).", "single points in HSE06, DD-PBE0, HISS, with the search for lower states, in our DFT code, 3 runs (162 to 163 atoms): 36 to 40 s each on one H200.", "HSE06 relaxation and single point, in our DFT code, 3 runs (162 to 163 atoms): 21 to 26 s each on one H200.", "r²SCAN force constants by finite differences, in our DFT code, 3 runs (163 atoms): 257 to 485 s each on 8 vCPUs (AMD EPYC).", "the molecule H₂ in each method, in our DFT code (2 atoms): 56 s on one H200.", "rough r²SCAN relaxations of a search, in our DFT code, 27 runs (162 to 163 atoms): 82 to 2,752 s each on 4 vCPUs (AMD EPYC, Intel Xeon).", "single points in HSE06, DD-PBE0, HISS, with the search for lower states, in our DFT code (163 atoms): 63 s on one H100.", "HSE06 relaxation and single point, in our DFT code (163 atoms): 26 s on one H100.", "r²SCAN relaxation and single point, in our DFT code (162 atoms): 14 s on one H200.", "single points in r²SCAN, HSE06, DD-PBE0, HISS, with the search for lower states, in our DFT code (162 atoms): 119 s on one H200.", "single points in HSE06, with the search for lower states, in our DFT code (162 atoms): 34 s on one H200."]}